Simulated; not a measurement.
{"formula": "Ba2(C3O3N3)(OCN)", "space_group": "P-1", "property": "effective masses", "method": {"name": "r²SCAN without spin–orbit coupling or phonons, as the bare bands' conductivity masses, averaged over each edge's carriers at 300 K", "program": "The DFT code and BoltzTraP2 26.3.1", "known_error": "We have no test on bands as narrow as its holes', whose masses depend strongly on the functional, and whose real carriers often hop as small polarons, while in our tests the electrons' masses of 12 semiconductors were 8% off HSE06's."}, "notes": ["A carrier's mass is the harmonic mean over directions.", "The distance to the next band is the least at one k-point, among the states within 0.1 eV of the edge.", "A density-of-states mass gives the effective density of states at 300 K, and can lie under the conductivity mass where a band isn't parabolic.", "Coordinates of k are in the reciprocal axes of the conventional cell.", "The remaining notes are on the crystal's structure and ground state.", "A real form can lie above another if it is made at high pressure or temperature. DFT can also misrank two forms, as r²SCAN puts rutile above anatase, and hcp Co above bcc.", "The gap in r²SCAN is typically 20 to 30% too narrow, by our tests."], "values": {"electron_mass_mₑ": 1.8, "electron_masses_by_direction_mₑ": {"at 18° from the normal to the ac plane": 1.1, "at 27° from the normal to the ab plane": 2.0, "at 20° from a": 4.2}, "electron_density_of_states_mass_mₑ": 2.9, "effective_density_of_conduction_states_at_300_K_per_cm3": 1.2e+20, "conduction_bottom_at": "near k = (0.26, 0.14, 0.14)", "distance_to_the_next_conduction_band_eV": 0.25, "hole_mass_mₑ": 19, "hole_masses_by_direction_mₑ": {"at 20° from a": 13, "at 20° from the normal to the ac plane": 23, "at 12° from c": 26}, "hole_density_of_states_mass_mₑ": 15, "effective_density_of_valence_states_at_300_K_per_cm3": 1.5e+21, "valence_top_at": "Γ", "distance_to_the_next_valence_band_eV": 0.07}, "structure": {"cell": {"a": 6.937, "b": 7.123, "c": 9.141, "alpha": 83.25, "beta": 76.47, "gamma": 61.22}, "sites": [["Ba", "2i", 0.1203, 0.1906, 0.1268], ["Ba", "2i", 0.2399, 0.2156, 0.6227], ["C", "2i", 0.2063, 0.756, 0.5086], ["C", "2i", 0.2271, 0.6935, 0.1537], ["C", "2i", 0.4019, 0.4278, 0.8505], ["C", "2i", 0.4416, 0.3498, 0.2349], ["O", "2i", 0.0345, 0.8471, 0.1361], ["O", "2i", 0.1012, 0.6571, 0.5556], ["O", "2i", 0.2299, 0.3941, 0.8734], ["O", "2i", 0.4526, 0.17, 0.285], ["N", "2i", 0.2366, 0.5074, 0.2138], ["N", "2i", 0.3023, 0.8568, 0.4616], ["N", "2i", 0.3743, 0.6213, 0.7944], ["N", "2i", 0.4055, 0.7314, 0.1167]], "relaxed_in": "r²SCAN", "starting_structure": "a measured one from the Crystallography Open Database"}, "ground_state": {"method": "r²SCAN", "program": "dft", "energy_above_hull_meV_per_atom": 28, "magnetic_order": "none"}, "notes_on_the_results": {"notes": ["The remaining notes are on the crystal's structure and ground state.", "The crystal lies 28 meV per atom above another structure of this formula, one from the Materials Project in space group R-3c."]}, "run_times": {"this_property": ["r²SCAN single point with band energies, 6 runs (28 atoms, 40 k-points): from 8 s (bands at 2 k-points) to 36 s (bands at 320 k-points) on 16 vCPUs (AMD EPYC), summing to 2.2 min.", "BoltzTraP2, band interpolation and Boltzmann transport (28 atoms, 11 bands, 590 irreducible k-points): 9 s on 4 vCPUs (AMD EPYC).", "Together these used 36 vCPU-minutes."]}}